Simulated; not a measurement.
{"formula": "BeO", "crystal": "BeO", "space_group": "P6_3mc", "property": "how much a point defect lowers the lattice thermal conductivity", "of": {"defect": "La on Be's site", "site": "2b (0.3333, 0.6667, 0.0001)", "charge": 1, "unpaired_electrons": 0, "guest's_distance_from_that_site_in_r²SCAN_Å": 0.08, "masses_amu": {"La": 138.9, "Be": 9.0}, "1e20_per_cm3_as_percent_of_the_atoms": 0.069}, "series": ["Defects on Be's site in BeO, at a charge of +1, as scatterers of heat", "La on Be's site in BeO, at each charge, as a scatterer of heat", "La on Be's site in different crystals, at a charge of +1, as a scatterer of heat"], "method": {"programs": "VASP 6.6.1 for the forces, phono3py 4.13 for three-phonon scattering and the Boltzmann equation, FourPhonon 1.3 for four-phonon scattering, and our own scripts for the sum over the three lowest branches, isotope scattering (by Tamura's formula), relaxations, force constants and T-matrix", "steps": ["The defect's spin and starting structure were taken from a separate search of ours in VASP, among several structures.", "It was relaxed in r²SCAN in supercells of 72 and 192 sites, and from r²SCAN's structure in HSE06 and in PBEsol in 72, each at that method's own lattice constants, in a uniform background charge. Since one k-point can distort a defect in the small supercell, r²SCAN relaxed it there with 3 symmetric ones, and the force that one alone then leaves was taken out of the other two methods' relaxations. Its distances and stretching constants are given for the large supercell in r²SCAN, and for the small one in the other two.", "In each of those, force constants were calculated for the guest and its first neighbours, and for any far-moved or spin-bearing atoms and their neighbours, by moves of ±0.02 Å, with symmetry used for equivalent atoms. In r²SCAN's small supercell that was done for the nearest 18 atoms, out to about the second neighbours, and every method takes the outer ones' part from there. HSE06 and PBEsol take the change from the small supercell to the large one from r²SCAN. Further out, to about 7 Å, the change in the force constants comes from the defect's strain and the pure crystal's third-order constants.", "Each phonon's rate of scattering is the T-matrix's, which holds to all orders for one defect in an endless crystal (after Mingo and others, 2010). It's averaged over the defect's orientations, multiplied by the concentration, and added to the phonon's other rates. A rate that is given for a frequency is a weighted mean over the phonons within about 12% of it, each scaled to it as the fourth power (or within about 20% and as the square, for the pure crystal's). So near a sharp resonance it can be far from the rate at that very frequency. Mass and bonds interfere, so their separate parts don't add up to the whole. A resonance here is a frequency at which one scattering channel's phase shift rises through an odd multiple of π/2, where that channel scatters as strongly as it can. It may be sharp or very broad, and is counted only if the shift goes on by at least 0.1π before it falls back. The shifts are found with the crystal's spectrum smoothed over about 0.2% of its highest frequency, so a resonance that needs a sharper feature of that spectrum, such as a flat band's edge, isn't counted. In 200 tests on coarser grids of frequencies and wavevectors, 96% gave the same result within 3%. In the others the lowest resonance moved by up to 60%, or was found on only one grid.", "The pure crystal was relaxed in each method, at 0 K and with no thermal expansion. HSE06's was relaxed in r²SCAN with the hybrid's change in the forces and stress added, as found in a supercell of 72 atoms.", "Its harmonic force constants come from moving each atom by ±0.02 Å, in r²SCAN in a supercell of 192 atoms. HSE06's and PBEsol's are those, plus the method's own difference from r²SCAN in 72 atoms. Each supercell has one k-point, away from Γ, and a cutoff of 420 eV. The dipoles' long-range part has VASP's Born charges in PBEsol, and the electronic permittivity in r²SCAN from our DFT code. It's multiplied by 0.97 in HSE06 and 0.87 in PBEsol, as fitted to their distant force constants.", "Its third- and fourth-order constants were fitted to the forces in small, randomly shaken supercells, in r²SCAN and in PBEsol. HSE06 has no fit of its own. It takes r²SCAN's, with the third order multiplied by 1.06, the ratio of the two methods' cubic forces in one shaken supercell.", "The conductivity is the lattice's alone, with three-phonon, four-phonon and natural isotope scattering, and is a mean over directions unless one is named. Relaxation times were summed over a mesh of 10,625 wavevectors, except in the three lowest branches, which our own script summed over 6,000 distinct ones that crowd towards Γ. There the three- and four-phonon rates are interpolated, with the three-phonon ones near Γ calculated on meshes two and four times as fine. For longer waves than were calculated, both are taken to fall as the square of the frequency. What the full solution of the Boltzmann equation adds to the relaxation times' result was taken from a mesh of 2,025 wavevectors, and the tunnelling between branches was added."], "known_error": "This method missed our pass mark against measurements at 300 K. For 11 impurities that give few free carriers, r²SCAN's added thermal resistivity is typically off by a factor of 1.6, either way, where the mark was 1.5. The worst three are off by 2.5 to 3, and the conductivity itself typically by 22%. Of 21 pairs of their samples that differ clearly, 15 are in the right order. A twelfth impurity gave no result. No oxide is in that check. It's much worse for dopants that give free carriers. For five in Si, 3C-SiC and GaN, the measured added resistivity is typically four times r²SCAN's, and can be far more, probably because the carriers' own scattering is left out. So these values aren't those of a crystal with that many free carriers. The change in the force constants is cut off beyond the nearest atoms, in every method alike. Against r²SCAN's own forces for a frozen sound wave, on ten dopants, that put the bonds' part of the scattering off by about 10% in the middle of the acoustic band, and by a typical factor of 1.5 (2.7 at worst) at the lowest frequencies tested, either way. Against published calculations of 12 defects, r²SCAN's added resistivity is within 40% for nine. For three shallow dopants it's about two to four times smaller than theirs, which we haven't explained."}, "results": {"r²SCAN": {"mean_conductivity_at_300_K_without_free_carriers_W_per_m_K": {"pure": 348, "1e17 per cm³": 346, "1e18 per cm³": 333, "1e19 per cm³": 268, "1e20 per cm³": 110, "1e21 per cm³": 22.0}, "defects_per_cm3_that_lower_it_by": {"a tenth": 3.1e+18, "half": 4.1e+19}, "with_1e20_defects_per_cm3": {"fall_at_300_K_percent": 68, "added_thermal_resistivity_at_300_K_m_K_per_kW": 6.2, "conductivity_at_300_K_with_part_of_the_scattering_W_per_m_K": {"the change of mass alone": 179, "the change of the bonds alone": 126}, "other_conductivities_W_per_m_K": {"across c, at 300 K": {"pure": 346, "with_defects": 107}, "along c, at 300 K": {"pure": 353, "with_defects": 116}, "at 200 K": {"pure": 692, "with_defects": 121}, "at 400 K": {"pure": 228, "with_defects": 97.1}, "at 600 K": {"pure": 131, "with_defects": 75.0}, "with boundaries that limit free paths to 20 nm, at 300 K": {"pure": 55.0, "with_defects": 38.4}, "with boundaries that limit free paths to 100 nm, at 300 K": {"pure": 155, "with_defects": 72.6}, "with boundaries that limit free paths to 1000 nm, at 300 K": {"pure": 291, "with_defects": 97.5}}, "below_which_half_of_the_heat_is_carried_by_relaxation_times_at_300_K": {"frequency_THz": {"pure": 11}, "free_path_nm": {"pure": 87}}, "mean_scattering_rates_of_phonons_at_300_K_per_ns": {"3 THz": {"by_the_defects": 510, "by_their_mass_alone": 46, "by_their_bonds_alone": 6.3, "in_the_pure_crystal": 11}, "4 THz": {"by_the_defects": 210, "by_their_mass_alone": 750, "by_their_bonds_alone": 31, "in_the_pure_crystal": 22}, "6 THz": {"by_the_defects": 70, "by_their_mass_alone": 100, "by_their_bonds_alone": 290, "in_the_pure_crystal": 56}, "8 THz": {"by_the_defects": 91, "by_their_mass_alone": 52, "by_their_bonds_alone": 210, "in_the_pure_crystal": 85}, "12 THz": {"by_the_defects": 160, "by_their_mass_alone": 48, "by_their_bonds_alone": 150, "in_the_pure_crystal": 73}, "16 THz": {"by_the_defects": 210, "by_their_mass_alone": 58, "by_their_bonds_alone": 170, "in_the_pure_crystal": 89}}}, "lowest_resonance": {"frequency_THz": 2.7}, "the_guest's_neighbours": [{"to": "4 O", "distance_Å": 2.14, "stretching_constant_eV_per_Å2": 14.5}], "Be's_neighbours_in_the_pure_crystal": [{"to": "3 O", "distance_Å": 1.64, "stretching_constant_eV_per_Å2": 5.0}, {"to": "1 O", "distance_Å": 1.65, "stretching_constant_eV_per_Å2": 4.6}], "principal_stiffnesses_against_moving_that_atom_alone_eV_per_Å2": {"La": [25.6, 25.6, 31.1], "Be in the pure crystal": [15.8, 16.9, 16.9]}}, "HSE06": {"mean_conductivity_at_300_K_without_free_carriers_W_per_m_K": {"pure": 377, "1e17 per cm³": 375, "1e18 per cm³": 362, "1e19 per cm³": 292, "1e20 per cm³": 119, "1e21 per cm³": 23.5}, "defects_per_cm3_that_lower_it_by": {"a tenth": 3.1e+18, "half": 4.1e+19}, "with_1e20_defects_per_cm3": {"fall_at_300_K_percent": 69, "added_thermal_resistivity_at_300_K_m_K_per_kW": 5.8, "conductivity_at_300_K_with_part_of_the_scattering_W_per_m_K": {"the change of mass alone": 187, "the change of the bonds alone": 135}, "other_conductivities_W_per_m_K": {"across c, at 300 K": {"pure": 374, "with_defects": 115}, "along c, at 300 K": {"pure": 385, "with_defects": 125}, "at 200 K": {"pure": 749, "with_defects": 129}, "at 400 K": {"pure": 249, "with_defects": 105}, "at 600 K": {"pure": 146, "with_defects": 82.5}, "with boundaries that limit free paths to 20 nm, at 300 K": {"pure": 56.8, "with_defects": 39.8}, "with boundaries that limit free paths to 100 nm, at 300 K": {"pure": 162, "with_defects": 76.5}, "with boundaries that limit free paths to 1000 nm, at 300 K": {"pure": 312, "with_defects": 104}}, "below_which_half_of_the_heat_is_carried_by_relaxation_times_at_300_K": {"frequency_THz": {"pure": 11}, "free_path_nm": {"pure": 92}}, "mean_scattering_rates_of_phonons_at_300_K_per_ns": {"3 THz": {"by_the_defects": 440, "by_their_mass_alone": 41, "by_their_bonds_alone": 6.5, "in_the_pure_crystal": 12}, "4 THz": {"by_the_defects": 210, "by_their_mass_alone": 690, "by_their_bonds_alone": 34, "in_the_pure_crystal": 22}, "6 THz": {"by_the_defects": 68, "by_their_mass_alone": 110, "by_their_bonds_alone": 300, "in_the_pure_crystal": 51}, "8 THz": {"by_the_defects": 89, "by_their_mass_alone": 55, "by_their_bonds_alone": 200, "in_the_pure_crystal": 75}, "12 THz": {"by_the_defects": 160, "by_their_mass_alone": 48, "by_their_bonds_alone": 150, "in_the_pure_crystal": 73}, "16 THz": {"by_the_defects": 190, "by_their_mass_alone": 67, "by_their_bonds_alone": 160, "in_the_pure_crystal": 85}}}, "lowest_resonance": {"frequency_THz": 2.7}, "the_guest's_neighbours": [{"to": "3 O", "distance_Å": 2.11, "stretching_constant_eV_per_Å2": 16.4}, {"to": "1 O", "distance_Å": 2.13, "stretching_constant_eV_per_Å2": 15.1}], "Be's_neighbours_in_the_pure_crystal": [{"to": "3 O", "distance_Å": 1.64, "stretching_constant_eV_per_Å2": 5.5}, {"to": "1 O", "distance_Å": 1.65, "stretching_constant_eV_per_Å2": 5.1}], "principal_stiffnesses_against_moving_that_atom_alone_eV_per_Å2": {"La": [26.2, 26.2, 31.7], "Be in the pure crystal": [16.7, 17.8, 17.8]}}, "PBEsol": {"mean_conductivity_at_300_K_without_free_carriers_W_per_m_K": {"pure": 366, "1e17 per cm³": 365, "1e18 per cm³": 352, "1e19 per cm³": 286, "1e20 per cm³": 119, "1e21 per cm³": 23.9}, "defects_per_cm3_that_lower_it_by": {"a tenth": 3.3e+18, "half": 4.3e+19}, "with_1e20_defects_per_cm3": {"fall_at_300_K_percent": 68, "added_thermal_resistivity_at_300_K_m_K_per_kW": 5.7, "conductivity_at_300_K_with_part_of_the_scattering_W_per_m_K": {"the change of mass alone": 180, "the change of the bonds alone": 136}, "other_conductivities_W_per_m_K": {"across c, at 300 K": {"pure": 362, "with_defects": 115}, "along c, at 300 K": {"pure": 376, "with_defects": 126}, "at 200 K": {"pure": 738, "with_defects": 131}, "at 400 K": {"pure": 241, "with_defects": 105}, "at 600 K": {"pure": 140, "with_defects": 81.0}, "with boundaries that limit free paths to 20 nm, at 300 K": {"pure": 55.7, "with_defects": 39.4}, "with boundaries that limit free paths to 100 nm, at 300 K": {"pure": 158, "with_defects": 75.8}, "with boundaries that limit free paths to 1000 nm, at 300 K": {"pure": 301, "with_defects": 103}}, "below_which_half_of_the_heat_is_carried_by_relaxation_times_at_300_K": {"frequency_THz": {"pure": 10}, "free_path_nm": {"pure": 91}}, "mean_scattering_rates_of_phonons_at_300_K_per_ns": {"3 THz": {"by_the_defects": 300, "by_their_mass_alone": 53, "by_their_bonds_alone": 7.4, "in_the_pure_crystal": 12}, "4 THz": {"by_the_defects": 160, "by_their_mass_alone": 740, "by_their_bonds_alone": 41, "in_the_pure_crystal": 22}, "6 THz": {"by_the_defects": 66, "by_their_mass_alone": 99, "by_their_bonds_alone": 270, "in_the_pure_crystal": 49}, "8 THz": {"by_the_defects": 90, "by_their_mass_alone": 51, "by_their_bonds_alone": 180, "in_the_pure_crystal": 70}, "12 THz": {"by_the_defects": 160, "by_their_mass_alone": 54, "by_their_bonds_alone": 150, "in_the_pure_crystal": 74}, "16 THz": {"by_the_defects": 190, "by_their_mass_alone": 68, "by_their_bonds_alone": 150, "in_the_pure_crystal": 94}}}, "lowest_resonance": {"frequency_THz": 2.6}, "the_guest's_neighbours": [{"to": "3 O", "distance_Å": 2.11, "stretching_constant_eV_per_Å2": 15.6}, {"to": "1 O", "distance_Å": 2.13, "stretching_constant_eV_per_Å2": 14.2}], "Be's_neighbours_in_the_pure_crystal": [{"to": "3 O", "distance_Å": 1.65, "stretching_constant_eV_per_Å2": 5.6}, {"to": "1 O", "distance_Å": 1.65, "stretching_constant_eV_per_Å2": 5.1}], "principal_stiffnesses_against_moving_that_atom_alone_eV_per_Å2": {"La": [24.8, 24.8, 29.9], "Be in the pure crystal": [16.0, 17.0, 17.0]}}}, "agreement": "At 300 K, 1e20 of these defects per cm³ lower the mean conductivity by 68% in r²SCAN, 69% in HSE06 and 68% in PBEsol. So the methods agree closely on the added resistivity, whose largest value is 1.10 times the smallest. Beside that of the Be that it replaces, the guest's mean stiffness is 66% higher in r²SCAN, 61% higher in HSE06 and 59% higher in PBEsol. In every method the change of the bonds alone scatters more than that of mass. The lowest resonance is at 2.7 THz in r²SCAN, 2.7 THz in HSE06 and 2.6 THz in PBEsol.", "structure": {"host": {"cell_in_Å": {"r²SCAN": {"a": 2.693, "c": 4.374}, "HSE06": {"a": 2.684, "c": 4.36}, "PBEsol": {"a": 2.694, "c": 4.376}}, "sites_in_r²SCAN": [["Be", "2b", 0.3333, 0.6667, 0.0001], ["O", "2b", 0.3333, 0.6667, 0.3779]], "starting_structure": "a measured one from the Crystallography Open Database"}, "the_guest's_place_in_r²SCAN_as_fractions_of_the_cell": [0.332, 0.666, 0.018], "nearby_atoms_in_r²SCAN_in_Å_from_the_guest_with_x_along_a_and_y_in_the_plane_of_a_and_b": [["La", 0.0, 0.0, 0.0], ["O", 0.0, 0.0, 2.14], ["O", 1.73, -0.99, -0.79], ["O", 0.0, 1.99, -0.79], ["O", -1.72, -0.99, -0.79], ["O", 0.0, 0.0, -2.7], ["Be", 1.42, -0.81, 2.31], ["Be", 0.0, 1.63, 2.31], ["Be", 1.45, -2.43, -0.1], ["Be", -2.83, -0.03, -0.1], ["Be", -1.41, -0.81, 2.31], ["Be", -1.45, -2.43, -0.1], ["Be", -1.38, 2.47, -0.1], ["Be", 2.84, -0.03, -0.1], ["Be", 1.39, 2.47, -0.1], ["Be", 1.46, -0.84, -2.38], ["Be", 0.0, 1.68, -2.38], ["Be", -1.45, -0.84, -2.38]]}, "notes": {"on all the methods": ["These values are for this defect alone, spread at random, with no clusters or precipitates. The higher concentrations may be far more than the crystal can dissolve.", "A charged defect comes with free carriers or with other defects that balance its charge, and their own scattering is left out, as is any heat that carriers conduct. For a shallow dopant, the free carriers can scatter more than the dopant does.", "The charge's pull on the ions is included only within the supercell. In 16 tests in r²SCAN, carrying it on to 11 Å by Coulomb's law typically raised the added resistivity by about 10% (from −4 to +21%), so it's probably a little low here, unless other charges screen that pull. The rates at the lowest frequencies typically rose by half, and at most nearly threefold, while some others fell. In 56 more tests it moved the lowest resonance by over 10% in about a tenth, and at most by a factor of two.", "Spin–orbit coupling is left out.", "In r²SCAN, the added resistivity at 1e20 per cm³ changes by 0.95% without the finest mesh of wavevectors, by relaxation times, and by 0.3% if the second neighbours' own force constants come from the strain alone.", "The pure crystal's own force constants and scattering rates were calculated once beforehand, in 112 core-hours, which the runs below leave out.", "VASP prints its BRMIX warning once in a charged cell's first, rough run, since that starts from neutral atoms' density. That one is harmless."]}, "run_times": ["r²SCAN relaxation in VASP (72 atoms): 646 s on 32 vCPUs (Intel Xeon).", "r²SCAN relaxation in VASP, 2 runs (72 to 192 atoms): 55 to 1,077 s each on 16 vCPUs (AMD EPYC).", "r²SCAN force constants in VASP, 4 runs (72 to 192 atoms): 1,281 to 2,490 s each on 16 vCPUs (AMD EPYC, Intel Xeon).", "the change in the force constants, and the supercell's stability, 4 runs: 2 s each on 4 vCPUs (AMD EPYC, Intel Xeon).", "the T-matrix, and the Boltzmann equation in phono3py, 3 runs: 219 to 356 s each on 16 vCPUs (AMD EPYC, Intel Xeon).", "the scattering's phase shifts, for any resonances, 3 runs: 68 to 83 s each on 16 vCPUs (AMD EPYC).", "HSE06 relaxation in VASP (72 atoms): 290 s on 16 vCPUs (Intel Xeon).", "HSE06 force constants in VASP (72 atoms): 3,006 s on 16 vCPUs (AMD EPYC).", "PBEsol relaxation in VASP (72 atoms): 87 s on 16 vCPUs (AMD EPYC).", "PBEsol force constants in VASP (72 atoms): 526 s on 16 vCPUs (AMD EPYC)."]}